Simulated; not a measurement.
{"material": "amorphous Si₇₉Mg₁₃Al₈ oxide", "nominal_atomic_percent": {"Al": 2.83, "Mg": 4.59, "O": 64.66, "Si": 27.92}, "how_its_cells_were_made": "The learned potential PET-MAD-S 1.6 cooled 6 melts of about 100 atoms (starting temperature 4100 to 4300 K) at 91 to 95 K/ps, with its pressure corrected to DFT's, to 45% of their starting temperature, and then to 300 K in a few ps. VASP, in r²SCAN+rVV10 without spin, then relaxed each glass's atoms and volume at 0 K. Springs kept the hot anions from pairing. So fast a quench leaves more disorder than a real glass has, and the composition may really crystallise or unmix.", "cells": 6, "density": {"method": "The volume that VASP's r²SCAN+rVV10 gave after the learned potential's quench.", "known_error": "It was 4% from the measured density (root mean square) in 45 oxide glasses and dense films.", "g_per_cm3": 2.45}, "thermal_conductivity": {"method": "Calculated by the harmonic theory of Allen and Feldman, in r²SCAN+rVV10 without spin, by our plane-wave PAW DFT code. That relaxed each cell's atoms again at its volume, to 0.003 eV/Å, and found its force constants by perturbation theory, at 500 eV and Γ. They were interpolated to 4×4×4 wavevectors, with the long-ranged forces of the Born charges. A mode's diffusivity sums its couplings to the others by the heat flux, and we gave that sum's delta function a Gaussian's standard deviation of 1.5 meV, which is four spacings of the lower half of the modes. The modes have Bose–Einstein statistics, and the structure is frozen at every temperature. Anharmonicity, the long free paths of sound waves, any electrons' heat and a film's interfaces are left out.", "known_error": "It usually reads low, and it failed its check on films. For about 55 bulk oxide glasses at room temperature, it gave a median 0.8 of the measured value, and 0.65 to 1.1 for eight in ten. About a quarter of those were measured as diffusivities, which we multiplied by our own heat capacities. For 19 oxide and nitride films the median was 0.8 too, but that range was 0.5 to 1.6, and it predicted the changes between one laboratory's films no better than assuming none. In–Zn and In–Ga–Zn oxides read 0.45 to 0.75, and no oxide of Hf or Zr could be checked. Other temperatures are nearly unchecked, and the cold values can be much lower still, as Si₃N₄'s was at 100 K.", "numerical_tests": "In tests on three to fourteen oxide cells each, other k-points, a higher cutoff or HSE06 moved the value at 300 K by under 2%. Twice the atoms moved Al₂O₃'s by 2%, and SiO₂'s by −1 ± 8%. VASP's force constants, with our own sum, agreed within 3% in two cells.", "at_300_k_w_per_m_k": 0.992, "its_standard_error_over_the_cells": 0.02, "by_cell_at_300_k_w_per_m_k": {"1": 0.98, "2": 1.02, "3": 0.952, "4": 1.03, "5": 1.03, "6": 0.942}, "thermal_diffusivity_at_300_k_mm2_per_s": 0.536, "by_temperature_w_per_m_k": {"100 K": 0.48, "150 K": 0.679, "200 K": 0.818, "250 K": 0.917, "300 K": 0.992, "400 K": 1.09, "500 K": 1.16, "600 K": 1.2}}, "minimum_thermal_conductivity": {"method": "Cahill and Pohl's formula, for comparison, with the speeds of sound from Voigt's averages of VASP's r²SCAN+rVV10 elastic constants. For those a learned potential proposed how the ions follow a strain.", "known_error": "For about 75 oxides and nitrides, the value at 300 K was a median 1.0 times the measured one, and 0.7 to 1.6 for eight in ten. Such cells' Young's moduli average about a fifth under the measured ones, so the speeds are probably a tenth low.", "longitudinal_and_transverse_speeds_km_per_s": [6.05, 3.69], "at_300_k_w_per_m_k": 1.1, "at_high_temperature_w_per_m_k": 1.3}, "thermodynamics": {"method": "Our harmonic sums over the same r²SCAN+rVV10 modes of our DFT code, at constant volume.", "known_error": "They weren't checked against measurements. They leave out anharmonicity, expansion, the glass transition and the configurational entropy.", "heat_capacity_j_per_g_k": {"100 K": 0.264, "150 K": 0.422, "200 K": 0.554, "250 K": 0.664, "300 K": 0.755, "400 K": 0.893, "500 K": 0.985, "600 K": 1.05}, "vibrational_entropy_at_300_k_j_per_k_and_mole_of_atoms": 14.2, "zero_point_energy_mev_per_atom": 101.0}, "vibrations": {"method": "Our sums over the same harmonic r²SCAN+rVV10 modes and Allen–Feldman diffusivities of our DFT code, with the cells pooled. A participation ratio is 1 where all atoms share a mode's energy equally.", "known_error": "They weren't checked against measurements. In four cells of various glasses, VASP's wavenumbers agreed within about 5 cm⁻¹ (root mean square). So small a cell describes the lowest band poorly, and overstates a localised mode's participation ratio.", "columns": ["per cent of the modes", "their mean diffusivity in mm²/s", "per cent of the conductivity at 300 K", "their mean participation ratio at Γ", "per cent of the infrared intensity at Γ, by the Born charges of every cell"], "by_wavenumber_per_cm": {"0 to 100": [5.4, 0.989, 16.1, 0.46, 0.2], "100 to 200": [11.8, 0.784, 27.2, 0.5, 0.8], "200 to 300": [12.9, 0.616, 21.7, 0.46, 1.9], "300 to 400": [13.4, 0.472, 15.4, 0.48, 5.3], "400 to 500": [12.3, 0.344, 9.0, 0.45, 11.0], "500 to 600": [6.6, 0.305, 3.6, 0.38, 4.9], "600 to 700": [5.4, 0.303, 2.4, 0.34, 3.6], "700 to 800": [6.2, 0.28, 2.0, 0.3, 4.5], "800 to 900": [5.5, 0.143, 0.8, 0.19, 7.7], "900 to 1000": [4.2, 0.099, 0.3, 0.1, 14.0], "1000 to 1100": [7.7, 0.182, 0.7, 0.19, 28.9], "1100 to 1200": [6.7, 0.264, 0.7, 0.19, 14.0], "1200 to 1300": [2.0, 0.216, 0.1, 0.09, 3.0], "1300 to 1400": [0.1, 0.068, 0.0, 0.02, 0.1]}}, "dielectric_response": {"method": "Perturbation theory in r²SCAN+rVV10 by our DFT code, on a shifted 2×2×2 mesh, with the ions' part from the harmonic modes at Γ. One soft mode can dominate that part in a cell, so these are medians over every cell.", "known_error": "These weren't themselves checked against measurements. In 356 oxide cells both constants were a median 2% above those of a method in VASP, whose static constant erred by about 25% against measured oxides. That one was 1.6 to 1.8 times too high for five of nine films with much La or Zr, and only 0.4 to 0.6 of the four highest measured constants, those of Nb₂O₅, SrTa₂O₆, LaLuO₃ and a bismuth borate.", "electronic_dielectric_constant": 2.34, "static_dielectric_constant": 4.93, "mean_born_charges_e": {"Al": 2.71, "Mg": 2.04, "O": -1.65, "Si": 3.21}}, "run_times": ["r²SCAN+rVV10 relaxation, perturbation theory with a field and Allen–Feldman sums in our DFT code, 6 runs (99 to 102 atoms): 345 to 460 s each on 16 vCPUs (AMD EPYC)."]}